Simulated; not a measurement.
{"series": "Capture at the levels of Sn_Zn in zinc-blende ZnTe", "what_changes": "the charge", "about": "These values are gathered from the members' own records, and the series may have further members that aren't given here. A pair of members is compared in the methods that have both. The methods disagree on it if two put it in opposite orders, each by more than any stated margin, and it's otherwise too close to tell if one is within that margin. Signs are counted likewise. A percentage is null where the mean size is within the margin. Agreement between methods doesn't show that they're right.", "quantities": [{"quantity": "the level above the valence band, in eV", "methods_and_checks": ["DFT, in supercells of 120 to 224 sites, with the screened hybrid HSE06, r²SCAN with 1/ε∞ of exact exchange (DD-r²SCAN), the middle-range hybrid HISS and plain r²SCAN. Each has its own band edges and its own curves, along the line between the two charges' minima. A small v is a vacancy. HSE06's levels passed their lab check, missing 55 measured ones, mostly in Si, Ge and GaN, by 0.13 eV on average (10% of the gap), while HISS's and r²SCAN's failed it. HSE06's differences within a host missed by 0.14 eV, nearly their own mean size, its only three in oxides were about 0.4 eV too shallow, and no gate oxide or silicon nitride was checked."], "members": [{"member": "(+2/+1)", "HSE06": 0.73, "DD-r²SCAN": 0.77, "HISS": 0.94, "r²SCAN": 0.4}, {"member": "(+1/0)", "HSE06": 1.05, "DD-r²SCAN": 1.15, "HISS": 1.23, "r²SCAN": 0.8}], "agreement": {"margin": 0.03, "all methods": {"on_each_member's_sign": {"disagree": 0}, "on_each_pair's_order": {"disagree": 0}}, "DD-r²SCAN against HSE06": {"on_each_member's_sign": {"disagree": 0}, "on_each_pair's_order": {"disagree": 0}, "mean_difference": 0.07, "mean_absolute_difference_as_percent_of_the_mean_size": 7.9, "mean_absolute_difference_in_changes_between_members_as_percent_of_their_mean_size": 18.7}, "HISS against HSE06": {"on_each_member's_sign": {"disagree": 0}, "on_each_pair's_order": {"disagree": 0}, "mean_difference": 0.195, "mean_absolute_difference_as_percent_of_the_mean_size": 21.9, "mean_absolute_difference_in_changes_between_members_as_percent_of_their_mean_size": 9.4}, "r²SCAN against HSE06": {"on_each_member's_sign": {"disagree": 0}, "on_each_pair's_order": {"disagree": 0}, "mean_difference": -0.29, "mean_absolute_difference_as_percent_of_the_mean_size": 32.6, "mean_absolute_difference_in_changes_between_members_as_percent_of_their_mean_size": 25.0}}}, {"quantity": "the mean of the two charges' relaxation energies, in eV", "methods_and_checks": ["DFT, in supercells of 120 to 224 sites, with the screened hybrid HSE06, r²SCAN with 1/ε∞ of exact exchange (DD-r²SCAN), the middle-range hybrid HISS and plain r²SCAN. Each has its own band edges and its own curves, along the line between the two charges' minima. A small v is a vacancy. These missed their lab check: 20 in HSE06, mostly in GaN, were too large by 0.17 eV on average (53% of their mean), as an offset and not a factor, though changes within a host were good to 28%."], "members": [{"member": "(+2/+1)", "HSE06": 0.33, "DD-r²SCAN": 0.34, "HISS": 0.37, "r²SCAN": 0.29}, {"member": "(+1/0)", "HSE06": 0.27, "DD-r²SCAN": 0.27, "r²SCAN": 0.24}]}, {"quantity": "the classical barrier to capturing an electron, in eV, where the level is in the gap and the curves give one under 2.5", "methods_and_checks": ["DFT, in supercells of 120 to 224 sites, with the screened hybrid HSE06, r²SCAN with 1/ε∞ of exact exchange (DD-r²SCAN), the middle-range hybrid HISS and plain r²SCAN. Each has its own band edges and its own curves, along the line between the two charges' minima. A small v is a vacancy. These missed their lab check: half of 16 in HSE06 were 0.12 to 2.3 eV where the measured activation energy is under 0.09, so a high one doesn't show that the real capture is slow."], "members": [{"member": "(+2/+1)", "note": "HSE06's, DD-r²SCAN's, HISS's and r²SCAN's rest on an extended curve."}, {"member": "(+1/0)"}]}, {"quantity": "the classical barrier to capturing a hole, in eV, where the level is in the gap and the curves give one under 2.5", "methods_and_checks": ["DFT, in supercells of 120 to 224 sites, with the screened hybrid HSE06, r²SCAN with 1/ε∞ of exact exchange (DD-r²SCAN), the middle-range hybrid HISS and plain r²SCAN. Each has its own band edges and its own curves, along the line between the two charges' minima. A small v is a vacancy. These missed their lab check: half of 16 in HSE06 were 0.12 to 2.3 eV where the measured activation energy is under 0.09, so a high one doesn't show that the real capture is slow."], "members": [{"member": "(+2/+1)", "r²SCAN": 0.02}, {"member": "(+1/0)"}]}]}